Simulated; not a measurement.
{"formula": "Sr6Ni5O15", "space_group": "R32", "property": "electronic permittivity and Born charges", "method": {"name": "HSE06 perturbation theory, with the ions held, on the structure from r²SCAN+U (U = 2.4 eV on Ni), in its magnetic order", "program": "dft", "known_error": "In our tests of HSE06 on 15 magnetic insulators, beside four in which it gave no value or didn't finish, the electronic permittivity was typically 6% from the measured one, and no crystal's mean error was much over 10%, except in two compounds of Eu, whose values were 20 and 51% too high."}, "notes": ["The indices and the reflectance, at normal incidence, hold well below the gap and above the vibrations, and the polarisability is by Clausius and Mossotti's relation. A single permittivity is a mean over directions, and the single index and the reflectance follow from the mean electronic permittivity. The principal indices are listed lowest first, and the birefringence is their spread.", "Tensors have x along a and y in the plane of a and b, and a Born tensor is that of the atom at its site's listed position, with a row for each direction of the field. An element's sites are numbered in the structure's order.", "The structure's stability wasn't tested in HSE06.", "The remaining notes are on the crystal's structure and ground state.", "In our tests on oxides of divalent Mn or Ni, the gap in r²SCAN with a U was mostly too narrow, by up to 1.8 eV.", "r²SCAN+U can choose the wrong magnetic order, or give one to a crystal that really has none."], "caution": "Some of these results are doubtful; see the notes after them.", "structure": {"cell": {"a": 9.435, "c": 12.535}, "sites": [["Sr", "9d", 0.3534, 0, 0], ["Sr", "9e", 0.6648, 0, 0.5], ["Ni", "3a", 0, 0, 0], ["Ni", "6c", 0, 0, 0.2091], ["Ni", "6c", 0, 0, 0.4046], ["O", "9e", 0.1507, 0, 0.5], ["O", "18f", 0.0101, 0.8508, 0.6872], ["O", "18f", 0.0193, 0.1643, 0.1232]], "relaxed_in": "r²SCAN+U (U = 2.4 eV on Ni)", "starting_structure": "a guess, made by putting other elements into another crystal's structure, and relaxing or resizing it with learned potentials"}, "values": {"electronic_permittivity": 4.88, "refractive_index": 2.21, "principal_refractive_indices": [2.043, 2.043, 2.508], "birefringence": 0.465, "reflectance_below_the_gap": 0.142, "electronic_polarisability_Å3_per_formula_unit": 43.4, "electronic_permittivity_tensor": [[4.17, 0, 0], [0, 4.17, 0], [0, 0, 6.29]], "born_charges_e": [{"site": "Sr1", "mean": 2.86, "tensor": [[2.8, 0, 0], [0, 3.04, -0.18], [0, -0.38, 2.73]]}, {"site": "Sr2", "mean": 2.76, "tensor": [[2.89, 0, 0], [0, 3.09, 0.53], [0, 0.72, 2.29]]}, {"site": "Ni1", "mean": 2.19, "tensor": [[1.05, 0, 0], [0, 1.05, 0], [0, 0, 4.48]]}, {"site": "Ni2", "mean": 2.47, "tensor": [[1.53, 0, 0], [0, 1.53, 0], [0, 0, 4.35]]}, {"site": "Ni3", "mean": 2.54, "tensor": [[1.37, -0.03, 0], [0.03, 1.37, 0], [0, 0, 4.87]]}, {"site": "O1", "mean": -1.81, "tensor": [[-2.03, 0, 0], [0, -0.8, 0.03], [0, -0.14, -2.59]]}, {"site": "O2", "mean": -2.04, "tensor": [[-1.41, 0.56, 0.01], [0.65, -2.06, -0.02], [-0.17, 0.26, -2.66]]}, {"site": "O3", "mean": -1.9, "tensor": [[-1.32, 0.33, -0.21], [0.39, -1.99, 0.37], [-0.41, 0.69, -2.38]]}]}, "ground_state": {"method": "r²SCAN+U", "program": "dft", "energy_above_hull_meV_per_atom": 9, "magnetic_order": "ferromagnetic", "kind_of_order_is_decided_in_this_method": false}, "notes_on_the_results": {"notes": ["Where the gap without exact exchange is narrow or closed, as it is here, HSE06's electronic permittivity can be far off.", "The remaining notes are on the crystal's structure and ground state.", "The magnetic order is undecided, since the lowest states are too close to rank with confidence.", "The gap depends on the order: in r²SCAN+U and on the same k-points, another state, with opposed spins and no net moment, has a gap that is 0.07 eV wider."]}, "run_times": {"this_property": ["HSE06 single point (26 atoms, 32 k-points, spin-polarised): 5.0 min on 16 vCPUs (AMD EPYC).", "HSE06 DFPT permittivity and Born charges with their ground state (26 atoms, 32 k-points, further k-points of its own for the field's response, spin-polarised): 9.7 min on 32 vCPUs (AMD EPYC).", "Together these used 6.5 vCPU-hours."]}}